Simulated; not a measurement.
{"formula": "RbTl2PaF8", "space_group": "I-4m2", "property": "relaxed structure and formation energy", "method": {"name": "r²SCAN", "program": "dft", "known_error": "On compounds of Pa to Cm in our tests, with or without rVV10, it missed over 50 measured formation enthalpies by 0.07 to 0.08 eV per atom and 147 volumes by 2.2% on average. Its competing phases and elements may have used any of our builds. Put on one zero, their energies agreed within 0.13 meV per atom in nine of ten, but about one magnetic run in fifty ended in another state."}, "notes": ["A learned potential took the relaxation's first steps, and DFT finished it. No distortion of lower symmetry was looked for, except any that an order of spins or orbitals brings, so the crystal may be unstable against one.", "The values with spin–orbit coupling rest on a further run, with no atom moved. All the others leave it out. With Pa to Cm we haven't tested the coupling's effect on the formation energy against measurement, and it can differ much between functionals and between programs.", "The hull is built from a list of measured and predicted phases of these elements, in the same method. Most of those were relaxed by a learned potential and then loosely by DFT, which in a few left the potential's cell as it was.", "In our tests the cohesive energies of Th to Cm missed by up to 1 eV per atom.", "Without spin–orbit coupling, which lowers free atoms of Tl, Pb, Bi and Po, the cohesive energy is too high.", "A label such as Tl1 counts that element's sites, in the structure's order.", "The formation energy is relative to bcc Rb, hcp Tl, tetragonal Pa and F₂ molecules.", "Our list of phases has no other structure of this formula, so none was compared.", "Few compounds of Pa have been made, so a missing competing phase is likelier than usual.", "Protactinium has no stable isotope, so this crystal is radioactive.", "Where empty 5f levels set the gap, that in r²SCAN can be far narrower than a hybrid functional's, and we haven't tested it against measurement.", "With spin–orbit coupling a gap in r²SCAN is usually too narrow, so it needn't be nearer the real one than the gap without."], "structure": {"cell": {"a": 6.168, "c": 12.21}, "sites": [["Rb", "2a", 0, 0, 0], ["Tl", "2b", 0, 0, 0.5], ["Tl", "2c", 0, 0.5, 0.25], ["Pa", "2d", 0, 0.5, 0.75], ["F", "16j", 0.2075, 0.2925, 0.855]], "relaxed_in": "r²SCAN", "before_relaxation": {"source": "a calculated one from the Alexandria database", "space_group": "I-4m2", "cell": {"a": 6.26, "c": 12.372}, "sites": [["Rb", "2a", 0, 0, 0], ["Tl", "2b", 0, 0, 0.5], ["Tl", "2c", 0, 0.5, 0.25], ["Pa", "2d", 0, 0.5, 0.75], ["F", "16j", 0.2058, 0.2939, 0.8545]]}}, "values": {"formation_energy_eV_per_atom": -3.248, "energy_above_hull_meV_per_atom": 5, "cohesive_energy_eV_per_atom": 4.77, "band_gap_eV": 3.79, "gap_is_direct": false, "least_direct_gap_eV": 3.82, "density_g_per_cm3": 6.27, "volume_Å3_per_atom": 19.35, "magnetic_order": "none", "formation_energy_with_spin_orbit_eV_per_atom": -3.223, "band_gap_with_spin_orbit_eV": 3.52, "least_direct_gap_with_spin_orbit_eV": 3.57, "dimensions_of_bonding": 3, "is_polar": false, "nearest_neighbours_Å": {"Pa–F": 2.22, "Rb–F": 2.83, "Tl–F": 2.83}, "neighbours": {"Rb": "8 F at 2.83 Å [distorted RbF₈ cube]", "Tl1": "8 F at 2.83 Å [distorted TlF₈ cube]", "Tl2": "8 F at 2.86 Å [distorted TlF₈ cube]", "Pa": "8 F at 2.22 Å [PaF₈ cube]", "F": "1 Pa at 2.22 Å, 2 Tl at 2.83 and 2.86 Å and 1 Rb at 2.83 Å"}, "lowest_mixture_of_other_formulas": [{"formula": "Rb2PaF7", "space_group": "C2/c", "share_of_atoms": 0.417, "formation_energy_eV_per_atom": -3.765, "structure_is_from": "the Materials Project"}, {"formula": "Tl2PaF7", "space_group": "C2/c", "share_of_atoms": 0.417, "formation_energy_eV_per_atom": -3.287, "structure_is_from": "Alexandria"}, {"formula": "TlF", "space_group": "Pbcm", "share_of_atoms": 0.167, "formation_energy_eV_per_atom": -1.882, "structure_is_from": "the Materials Project"}], "energy_above_that_mixture_meV_per_atom": 5}, "notes_on_the_results": {"notes": ["Through its 8 F, each Tl shares edges with 4 Tl and 4 Pa. Through its 8 F, Pa shares edges with 8 Tl. That count leaves out Rb.", "No moments survive from a start with parallel spins.", "The band gap is indirect, from the zone-boundary point k = (0.5, 0.5, 0.5) to Γ. The least direct gap lies at the zone-boundary point k = (0.5, 0.5, 0.5). Here k is in the reciprocal axes of the conventional cell."]}, "run_times": {"relaxation_and_ground_state": ["The learned potential PET-MAD, first guess at the structure, which DFT may not use (12 atoms): 9 s on 4 vCPUs (AMD EPYC).", "r²SCAN single point, 2 runs (12 atoms): 13 s (32 k-points) and 23 s (36 k-points, spin-polarised) on 4 vCPUs (Intel Xeon).", "r²SCAN relaxation (12 atoms, 36 k-points, 6 steps): 31 s on 4 vCPUs (Intel Xeon).", "r²SCAN relaxation (12 atoms, 200 k-points, 2 steps): 11 s on 16 vCPUs (Intel Xeon).", "r²SCAN single point with band energies, 2 runs (12 atoms, 36 k-points): 22 s (bands at 14 k-points) and 34 s (bands at 50 k-points) on 4 vCPUs (Intel Xeon).", "r²SCAN+SOC single point with band energies, 2 runs (12 atoms, 32 k-points): 16 s (with a search for the band edges over many further k-points) and 17 s (bands at 12 k-points) on 16 vCPUs (Intel Xeon).", "Together these used 21 vCPU-minutes."]}}